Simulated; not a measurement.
{"formula": "La3Mg4Zn4", "space_group": "Immm", "property": "magnetic ground state among collinear orders", "method": {"name": "r²SCAN", "program": "dft", "known_error": "On metals with no moment on V to Ni or in an f shell in our tests, it told rightly whether a magnet has a net moment or is an antiferromagnet in 4 of 7, gave moments to 7 of 18 that have no magnetic order, and made weak magnets' moments several times too large. Its competing phases and elements may have used any of our builds. Put on one zero, their energies agreed within 0.13 meV per atom in nine of ten, but about one magnetic run in fifty ended in another state."}, "notes": ["The moments are spins alone, and a site's is that within a sphere whose radius is about 0.4 of its atom's shortest bond.", "A label such as La1 counts that element's sites, in the structure's order.", "r²SCAN can give a metal moments that are too large, or that the real one lacks, and can choose the wrong order."], "caution": "Some of these results are doubtful; see the notes after them.", "values": {"magnetic_order": "antiferromagnetic", "kind_of_order_is_decided_in_this_method": true, "net_moment_μB_per_formula_unit": 0.0, "site_moments_μB": {"La1": [0.15, -0.15], "Zn1": [0.05, -0.05]}, "list_of_orders": [{"order": "the ground state's order", "energy_meV_per_magnetic_atom": -7.3}, {"order": "parallel spins (0.2 μB on La)", "energy_meV_per_magnetic_atom": 0}, {"order": "spins opposed in all of the La2–La2 pairs at 6.05 Å", "energy_meV_per_magnetic_atom": 6.6}, {"order": "no moments", "energy_meV_per_magnetic_atom": 47}]}, "structure": {"cell": {"a": 4.557, "b": 7.82, "c": 14.888}, "sites": [["La", "2a", 0, 0, 0], ["La", "4j", 0.5, 0, 0.3893], ["Mg", "8l", 0, 0.3088, 0.3233], ["Zn", "4h", 0, 0.1914, 0.5], ["Zn", "4i", 0, 0, 0.2269]], "relaxed_in": "r²SCAN", "starting_structure": "a calculated one from the Alexandria database"}, "ground_state": {"method": "r²SCAN", "program": "dft", "energy_above_hull_meV_per_atom": 55}, "notes_on_the_results": {"notes": ["By their coarse meshes of k-points, the list's energies can be several meV off.", "Spins are parallel out to 4.56 Å, and opposed in all of the La1–La1 pairs at 7.82 Å and in half at 8.71 Å. The spins form alternating (011) layers, 6.9 Å apart.", "This is the lowest state found from 12 collinear starts. The list's distances and energies, per magnetic atom, are from rougher runs with fewer k-points, on the structure relaxed from parallel spins. With the two compared states relaxed and with the full k-points, this state lies 15.5 meV per magnetic atom below parallel spins. The atoms that count as magnetic here are 1/3 of the La."]}}